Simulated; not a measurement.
{"formula": "C4H6ClLiN2", "space_group": "Pca2_1", "property": "phonon spectrum", "method": {"name": "harmonic phonons by finite displacements in r²SCAN+rVV10", "program": "The DFT code for the forces and phonopy 4.13 for the interpolation, with our own scripts for the force constants and sums", "known_error": "In our tests of r²SCAN on insulators without moments, the highest optical frequency at Γ, without any longitudinal shift, was typically 1.3% from the measured one (91 crystals) and the entropy at 298 K 1.2% (62), with nine in ten within about 6 and 4%, but one soft polar mode was 30% too low."}, "notes": ["The force constants are from frozen waves at 8 distinct wavevectors, on a superlattice that is at least 14 Å across.", "The LO–TO splitting is from Born charges and ε∞ found by perturbation theory with r²SCAN.", "The sums over the modes are given whether or not the crystal survives to each temperature, and leave out anharmonicity and thermal expansion.", "An instability between the calculated wavevectors could be missed, as could a weak one to a uniform strain.", "The Debye temperature is that of a Debye spectrum with the same mean frequency, and can lie far from the usual one, which rests on the sound waves.", "The dispersion's lines are in the reciprocal axes of the conventional cell, and run from Γ up to the wave that doubles the primitive cell. A point with * is interpolated, which is least sure for the lowest branches, and can make a real mode imaginary. At ζ = 0 the longitudinal modes have their shift for that direction. Only the lowest and the highest modes are listed, and … stands for the rest.", "Wavevectors q are in the reciprocal axes of the conventional cell.", "The remaining notes are on the crystal's structure and ground state.", "The gap in r²SCAN+rVV10 is typically 20 to 30% too narrow, by our tests."], "caution": "Some of these results are doubtful; see the notes after them.", "values": {"has_imaginary_modes": null, "highest_frequency_cm-1": 3127, "optical_frequencies_at_gamma_cm-1": [17, 36, 37, 47, 52, 53, 54, 57, 60, 64, 66, 74, 76, 76, 79, 83, 84, 87, 88, 90, 94, 94, 95, 101, 103, 103, 111, 112, 113, 113, 115, 122, 124, 124, 133, 135, 135, 135, 135, 140, 141, 141, 148, 149, 151, 151, 152, 156, 156, 161, 167, 173, 184, 202, 208, 211, 220, 383, 385, 388, 390, 397, 397, 401, 402, 405, 406, 409, 410, 410, 411, 414, 414, 415, 416, 419, 421, 422, 423, 424, 428, 428, 432, 433, 444, 959, 959, 959, 961, 965, 965, 966, 966, 1022, 1023, 1026, 1027, 1041, 1044, 1046, 1046, 1046, 1046, 1051, 1052, 1054, 1057, 1064, 1066, 1381, 1382, 1389, 1390, 1391, 1392, 1397, 1405, 1426, 1429, 1433, 1433, 1435, 1438, 1438, 1440, 1440, 1442, 1444, 1445, 1447, 1448, 1451, 1454, 2318, 2320, 2320, 2326, 2327, 2329, 2330, 2332, 2978, 2980, 2984, 2987, 3013, 3014, 3014, 3016, 3051, 3051, 3057, 3058, 3082, 3082, 3083, 3084, 3115, 3115, 3115, 3115, 3125, 3125, 3127, 3127], "frequencies_at_zone_boundary_cm-1": {"q = (0, 1/2, 0)": [12, 21, 22, 31, 40, 40, 53, 56, 56, 59, 63, 64, 66, 69, 69, 71, 76, 79, 81, 84, 86, 87, 87, 90, 96, 97, 98, 101, 105, 106, 112, 113, 117, 119, 120, 120, 124, 125, 129, 130, 131, 132, 138, 140, 141, 146, 150, 151, 156, 158, 160, 161, 166, 174, 181, 184, 202, 208, 212, 221, 384, 385, 389, 389, 397, 398, 401, 402, 406, 408, 409, 410, 411, 412, 413, 414, 415, 416, 417, 420, 423, 424, 426, 429, 433, 434, 442, 445, 959, 959, 959, 961, 965, 965, 966, 966, 1022, 1023, 1026, 1027, 1041, 1044, 1046, 1046, 1046, 1046, 1051, 1052, 1054, 1057, 1064, 1066, 1381, 1382, 1389, 1390, 1392, 1394, 1397, 1406, 1427, 1429, 1433, 1434, 1434, 1438, 1438, 1439, 1441, 1442, 1444, 1446, 1446, 1448, 1451, 1454, 2318, 2320, 2320, 2327, 2329, 2330, 2331, 2332, 2978, 2980, 2984, 2987, 3014, 3014, 3016, 3017, 3051, 3051, 3057, 3060, 3081, 3082, 3083, 3084, 3115, 3115, 3115, 3115, 3125, 3125, 3127, 3127], "q = (0, 0, 1/2)": [29, 29, 30, 30, 41, 41, 48, 48, 55, 55, 68, 68, 68, 68, 74, 74, 79, 79, 82, 82, 85, 85, 93, 93, 98, 98, 104, 104, 108, 108, 110, 110, 124, 124, 128, 128, 131, 131, 132, 132, 139, 139, 143, 143, 145, 145, 147, 147, 151, 151, 154, 154, 177, 177, 187, 187, 188, 188, 200, 200, 392, 392, 393, 393, 399, 399, 400, 400, 405, 405, 410, 410, 413, 413, 416, 416, 417, 417, 423, 423, 426, 426, 429, 429, 430, 430, 433, 433, 959, 959, 960, 960, 965, 965, 965, 965, 1025, 1025, 1026, 1026, 1046, 1046, 1046, 1046, 1047, 1047, 1048, 1048, 1059, 1059, 1062, 1062, 1384, 1384, 1385, 1385, 1393, 1393, 1397, 1397, 1432, 1432, 1432, 1432, 1436, 1436, 1438, 1438, 1442, 1442, 1444, 1444, 1448, 1448, 1451, 1451, 2319, 2319, 2323, 2323, 2328, 2328, 2330, 2330, 2979, 2979, 2986, 2986, 3014, 3014, 3014, 3014, 3051, 3051, 3058, 3058, 3083, 3083, 3083, 3083, 3115, 3115, 3115, 3115, 3126, 3126, 3126, 3126], "q = (1/2, 1/2, 0)": [30, 30, 36, 36, 38, 38, 50, 50, 54, 54, 57, 57, 66, 66, 75, 75, 76, 76, 81, 81, 88, 88, 95, 95, 98, 98, 101, 101, 103, 103, 109, 109, 118, 118, 121, 121, 128, 128, 135, 135, 140, 140, 142, 142, 144, 144, 147, 147, 155, 155, 161, 161, 162, 162, 178, 178, 206, 206, 215, 215, 384, 384, 388, 388, 400, 400, 401, 401, 408, 408, 410, 410, 412, 412, 414, 414, 417, 417, 419, 419, 424, 424, 427, 427, 434, 434, 438, 438, 959, 959, 960, 960, 965, 965, 966, 966, 1024, 1024, 1025, 1025, 1043, 1043, 1046, 1046, 1047, 1047, 1052, 1052, 1055, 1055, 1065, 1065, 1384, 1384, 1386, 1386, 1391, 1391, 1402, 1402, 1427, 1427, 1434, 1434, 1434, 1434, 1440, 1440, 1442, 1442, 1444, 1444, 1447, 1447, 1454, 1454, 2319, 2319, 2324, 2324, 2329, 2329, 2331, 2331, 2982, 2982, 2984, 2984, 3014, 3014, 3015, 3015, 3054, 3054, 3055, 3055, 3082, 3082, 3084, 3084, 3115, 3115, 3116, 3116, 3125, 3125, 3127, 3127], "q = (1/2, 0, 0)": [31, 31, 36, 36, 45, 45, 51, 51, 58, 58, 62, 62, 67, 67, 72, 72, 77, 77, 79, 79, 86, 86, 90, 90, 99, 99, 102, 102, 106, 106, 110, 110, 113, 113, 120, 120, 124, 124, 129, 129, 136, 136, 140, 140, 147, 147, 151, 151, 159, 159, 162, 162, 163, 163, 177, 177, 208, 208, 215, 215, 384, 384, 388, 388, 401, 401, 402, 402, 406, 406, 409, 409, 412, 412, 415, 415, 416, 416, 420, 420, 424, 424, 428, 428, 431, 431, 440, 440, 959, 959, 960, 960, 965, 965, 966, 966, 1024, 1024, 1025, 1025, 1043, 1043, 1046, 1046, 1047, 1047, 1052, 1052, 1055, 1055, 1065, 1065, 1384, 1384, 1386, 1386, 1391, 1391, 1402, 1402, 1427, 1427, 1434, 1434, 1435, 1435, 1440, 1440, 1441, 1441, 1444, 1444, 1447, 1447, 1454, 1454, 2319, 2319, 2323, 2323, 2329, 2329, 2331, 2331, 2981, 2981, 2984, 2984, 3014, 3014, 3015, 3015, 3054, 3054, 3055, 3055, 3082, 3082, 3084, 3084, 3115, 3115, 3116, 3116, 3125, 3125, 3127, 3127], "q = (0, 1/2, 1/2)": [32, 32, 38, 38, 47, 47, 51, 51, 62, 62, 63, 63, 71, 71, 72, 72, 75, 75, 82, 82, 89, 89, 92, 92, 101, 101, 103, 103, 108, 108, 112, 112, 121, 121, 123, 123, 124, 124, 131, 131, 138, 138, 142, 142, 145, 145, 148, 148, 149, 149, 161, 161, 179, 179, 187, 187, 189, 189, 200, 200, 392, 392, 392, 392, 397, 397, 401, 401, 407, 407, 410, 410, 413, 413, 414, 414, 418, 418, 421, 421, 428, 428, 429, 429, 429, 429, 432, 432, 959, 959, 960, 960, 965, 965, 966, 966, 1025, 1025, 1026, 1026, 1046, 1046, 1046, 1046, 1047, 1047, 1048, 1048, 1059, 1059, 1062, 1062, 1384, 1384, 1386, 1386, 1393, 1393, 1397, 1397, 1431, 1431, 1432, 1432, 1437, 1437, 1437, 1437, 1443, 1443, 1444, 1444, 1448, 1448, 1450, 1450, 2319, 2319, 2324, 2324, 2328, 2328, 2330, 2330, 2979, 2979, 2986, 2986, 3014, 3014, 3014, 3014, 3051, 3051, 3058, 3058, 3083, 3083, 3083, 3083, 3115, 3115, 3115, 3115, 3126, 3126, 3126, 3126], "q = (1/2, 1/2, 1/2)": [35, 35, 35, 35, 49, 49, 49, 49, 59, 59, 59, 59, 70, 70, 70, 70, 84, 84, 84, 84, 93, 93, 93, 93, 100, 100, 100, 100, 113, 113, 113, 113, 124, 124, 124, 124, 129, 129, 129, 129, 141, 141, 141, 141, 146, 146, 146, 146, 152, 152, 152, 152, 179, 179, 179, 179, 196, 196, 196, 196, 391, 391, 391, 391, 399, 399, 399, 399, 409, 409, 409, 409, 413, 413, 413, 413, 419, 419, 419, 419, 425, 425, 425, 425, 435, 435, 435, 435, 959, 959, 959, 959, 965, 965, 965, 965, 1025, 1025, 1025, 1025, 1046, 1046, 1046, 1046, 1048, 1048, 1048, 1048, 1060, 1060, 1060, 1060, 1384, 1384, 1384, 1384, 1396, 1396, 1396, 1396, 1430, 1430, 1430, 1430, 1437, 1437, 1437, 1437, 1442, 1442, 1442, 1442, 1451, 1451, 1451, 1451, 2321, 2321, 2321, 2321, 2329, 2329, 2329, 2329, 2982, 2982, 2982, 2982, 3014, 3014, 3014, 3014, 3054, 3054, 3054, 3054, 3083, 3083, 3083, 3083, 3115, 3115, 3115, 3115, 3126, 3126, 3126, 3126], "q = (1/2, 0, 1/2)": [37, 37, 37, 37, 49, 49, 49, 49, 62, 62, 62, 62, 72, 72, 72, 72, 81, 81, 81, 81, 92, 92, 92, 92, 103, 103, 103, 103, 111, 111, 111, 111, 118, 118, 118, 118, 132, 132, 132, 132, 139, 139, 139, 139, 147, 147, 147, 147, 152, 152, 152, 152, 181, 181, 181, 181, 196, 196, 196, 196, 391, 391, 391, 391, 400, 400, 400, 400, 407, 407, 407, 407, 414, 414, 414, 414, 419, 419, 419, 419, 425, 425, 425, 425, 435, 435, 435, 435, 959, 959, 959, 959, 965, 965, 965, 965, 1025, 1025, 1025, 1025, 1046, 1046, 1046, 1046, 1048, 1048, 1048, 1048, 1060, 1060, 1060, 1060, 1384, 1384, 1384, 1384, 1396, 1396, 1396, 1396, 1430, 1430, 1430, 1430, 1437, 1437, 1437, 1437, 1442, 1442, 1442, 1442, 1451, 1451, 1451, 1451, 2321, 2321, 2321, 2321, 2329, 2329, 2329, 2329, 2982, 2982, 2982, 2982, 3014, 3014, 3014, 3014, 3054, 3054, 3054, 3054, 3083, 3083, 3083, 3083, 3115, 3115, 3115, 3115, 3126, 3126, 3126, 3126]}, "dispersion_cm-1": {"(ζ, 0, 0)": {"ζ = 0": [0, 0, 0, 17, 36, 37, 47, 52, 53, 54, 57, 60, 64, 66, 74, 76, 76, "…", 3116, 3125, 3125, 3127, 3127], "ζ = 1/4*": [16, 24, 25, 30, 43, 44, 45, 49, 54, 56, 57, 64, 67, 69, 70, "…", 3115, 3125, 3125, 3127, 3127], "ζ = 1/2": [31, 31, 36, 36, 45, 45, 51, 51, 58, 58, 62, 62, 67, 67, 72, 72, 77, 77, 79, 79, 86, 86, 90, 90, 99, 99, 102, 102, 106, 106, "…", 3084, 3084, 3115, 3115, 3115, 3115, 3125, 3125, 3127, 3127]}, "(0, ζ, 0)": {"ζ = 0": [0, 0, 0, 17, 36, 37, 47, 53, 53, 54, 57, 60, 64, 66, 74, 76, 76, "…", 3115, 3125, 3125, 3127, 3127], "ζ = 1/4*": [9, 13, 19, 26, 42, 45, 45, 46, 53, 57, 59, 65, 65, 66, 70, "…", 3115, 3125, 3125, 3127, 3127], "ζ = 1/2": [12, 21, 22, 31, 40, 40, 53, 56, 56, 59, 63, 64, 67, 69, 69, "…", 3115, 3115, 3125, 3125, 3127, 3127]}, "(0, 0, ζ)": {"ζ = 0": [0, 0, 0, 17, 36, 43, 47, 52, 53, 54, 58, 60, 64, 66, 74, 76, 76, "…", 3115, 3125, 3125, 3127, 3127], "ζ = 1/4*": [15, 16, 33, 34, 35, 40, 47, 48, 49, 59, 61, 61, 68, 69, 72, "…", 3115, 3125, 3125, 3126, 3127], "ζ = 1/2": [29, 29, 30, 30, 41, 41, 48, 48, 55, 55, 68, 68, 68, 68, 74, 74, 79, 79, 82, 82, 85, 85, 93, 93, 98, 98, 104, 104, 108, 108, "…", 3083, 3083, 3115, 3115, 3115, 3115, 3126, 3126, 3126, 3126]}}, "density_of_states": {"bin_width_cm-1": 200, "percent_of_modes": [34, 5, 13, 0, 5, 10, 4, 10, 0, 0, 0, 5, 0, 0, 2, 12]}, "mean_frequency_cm-1": 1005, "mean_frequency_by_element_cm-1": {"Li": 383, "C": 738, "N": 525, "H": 1594, "Cl": 124}, "debye_temperature_of_the_mean_frequency_K": 1928, "widest_gap_cm-1": 863, "branch_groups": [{"branches": 60, "range_cm-1": [0, 222], "kinetic_energy_percent": {"C": 33, "N": 25, "H": 21, "Cl": 19}}, {"branches": 28, "range_cm-1": [383, 446], "kinetic_energy_percent": {"Li": 38, "C": 33, "N": 14, "H": 13}}, {"branches": 8, "range_cm-1": [959, 966], "kinetic_energy_percent": {"C": 57, "N": 28, "H": 14}}, {"branches": 4, "range_cm-1": [1022, 1027], "kinetic_energy_percent": {"H": 64, "C": 35}}, {"branches": 12, "range_cm-1": [1041, 1066], "kinetic_energy_percent": {"H": 66, "C": 34}}, {"branches": 8, "range_cm-1": [1381, 1406], "kinetic_energy_percent": {"H": 81, "C": 19}}, {"branches": 16, "range_cm-1": [1426, 1455], "kinetic_energy_percent": {"H": 97}}, {"branches": 8, "range_cm-1": [2318, 2332], "kinetic_energy_percent": {"C": 61, "N": 39}}, {"branches": 4, "range_cm-1": [2978, 2987], "kinetic_energy_percent": {"H": 97}}, {"branches": 4, "range_cm-1": [3013, 3017], "kinetic_energy_percent": {"H": 97}}, {"branches": 4, "range_cm-1": [3051, 3060], "kinetic_energy_percent": {"H": 91}}, {"branches": 4, "range_cm-1": [3081, 3084], "kinetic_energy_percent": {"H": 91}}, {"branches": 4, "range_cm-1": [3115, 3115], "kinetic_energy_percent": {"H": 91}}, {"branches": 4, "range_cm-1": [3125, 3127], "kinetic_energy_percent": {"H": 92}}], "zero_point_energy_meV_per_atom": 187.0, "vibrational_free_energy_meV_per_atom": {"50 K": 186, "100 K": 184, "200 K": 173, "298 K": 158, "600 K": 85, "1000 K": -51}, "vibrational_entropy_J_per_K_mol_atoms": {"50 K": 2.7, "100 K": 6.9, "200 K": 13.1, "298 K": 17.7, "600 K": 27.9, "1000 K": 37.2}, "isochoric_heat_capacity_J_per_K_mol_atoms": {"50 K": 4.4, "100 K": 7.5, "200 K": 10.6, "298 K": 12.5, "600 K": 16.6, "1000 K": 19.8}, "isochoric_specific_heat_at_298_K_J_per_g_K": 1.41, "mean_on_site_force_constant_N_per_m": {"Li": 64, "C": 864, "N": 680, "H": 220, "Cl": 46}, "rms_displacement_along_one_axis_at_298_K_Å": null, "rms_displacement_along_one_axis_at_0_K_Å": null, "rms_displacement_by_axis_at_298_K_Å": null}, "structure": {"cell": {"a": 7.314, "b": 12.558, "c": 7.405}, "sites": [["Li", "4a", 0.0927, 0.2463, 0], ["C", "4a", 0.0432, 0.8801, 0.0411], ["C", "4a", 0.0481, 0.9942, 0.0242], ["C", "4a", 0.0826, 0.5476, 0.0289], ["C", "4a", 0.2288, 0.6219, -0.0008], ["N", "4a", 0.0535, 0.0856, 1.0103], ["N", "4a", 0.1517, 0.6804, 0.4777], ["H", "4a", -0.0303, 0.5884, 0.097], ["H", "4a", 0.0009, 0.8435, 0.9137], ["H", "4a", 0.0552, 0.1436, 0.6446], ["H", "4a", 0.0343, 0.5173, 0.8995], ["H", "4a", 0.1321, 0.4806, 0.1101], ["H", "4a", 0.1786, 0.8507, 0.0776], ["Cl", "4a", 0.22, 0.3035, 0.2688]], "relaxed_in": "r²SCAN+rVV10", "starting_structure": "a measured one from the Crystallography Open Database"}, "ground_state": {"method": "r²SCAN+rVV10", "program": "dft", "energy_above_hull_meV_per_atom": 210, "magnetic_order": "none"}, "notes_on_the_results": {"notes": ["The mode of 12 cm⁻¹ at q = (0, 1/2, 0) is within the calculation's noise of zero, and so might be imaginary.", "The optical frequencies at Γ are without the shift of the longitudinal modes, which takes none above the highest.", "The zone's boundary is listed only where a wave doubles the cell. The softest mode there has 32% of its kinetic energy on N, 30% on Cl and 27% on C, and moves the atoms mostly along c. N moves furthest.", "A mode at Γ or on the zone's boundary is too soft, beside the calculation's noise, to be sure of its frequency or that it's real, so the displacements are unsettled and may be far off, and the sums at 50 to 200 K are less sure than the rest.", "The remaining notes are on the crystal's structure and ground state.", "Its volume ends 8% smaller than in the measured structure from which it began. The calculation leaves out thermal and zero-point expansion."]}, "run_times": {"this_property": ["r²SCAN+rVV10 single point, 381 runs: from 8 s (56 atoms, 32 k-points) to 2.1 min (112 atoms, 16 k-points) on 16 vCPUs, summing to 3.2 h.", "r²SCAN DFPT permittivity and Born charges with their ground state (56 atoms, 18 k-points, further k-points of its own for the field's response): 45 s on 16 vCPUs (Intel Xeon).", "phonopy, phonon spectrum and thermal properties from given force constants (56 atoms): 17 s on 4 vCPUs (AMD EPYC).", "phonopy, phonon density of states from given force constants (56 atoms): 5 s on 4 vCPUs (AMD EPYC).", "phonopy, phonon dispersion from given force constants (56 atoms): 3 s on 4 vCPUs (AMD EPYC).", "Together these used 51 vCPU-hours."]}}